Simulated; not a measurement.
{"formula": "Al3C", "space_group": "R-3m", "property": "orbital make-up of the electronic states", "method": {"name": "r²SCAN, with Löwdin's projections of the states", "program": "our DFT code", "known_error": "In our tests on 61 crystals, our DFT code and VASP agreed within 0.05 eV on a centre and 1 point on a share nine times in ten, but another choice of orbitals often changes a share by 10 to 60% of itself, and typically moves a centre by 0.1 eV, or by 0.3 for an early metal's d and 0.7 for a metal's p."}, "notes": ["Our DFT code projects the states on free atoms' orbitals, made orthogonal by Löwdin's method, and our own script averages over energy, so counts and shares are approximate.", "A shell's centre is the mean energy of the middle 80% of its filled states, over all its element's atoms, and its marks are the means around their 10% and 90% points. Its count includes its share of the bonds, so a formally empty shell has one too.", "Energies are from the Fermi level, and states are counted down to −17 eV. A shell may have gaps between its marks, so its centre is a mean and needn't be a level. Weight in a distant band can pull a mark far out, and the centre too.", "Densities of states are of both spins, and are converged to about 5%, except beside narrow peaks and in dips. Those at the Fermi level are averaged over about 0.1 eV, so beside a steep edge they take in its tail.", "The rest of the states lies in shells that aren't named, such as most elements' outer s, or in no orbital, as between the atoms."], "values": {"filled_shells": {"Al 3p": {"electrons_per_atom": 1.8, "centre_eV": null, "lower_mark_eV": null, "upper_mark_eV": -1.0}, "C 2p": {"electrons_per_atom": 3.9, "centre_eV": -3.98, "lower_mark_eV": -7.6, "upper_mark_eV": -1.3}}, "states_at_the_fermi_level_per_eV_per_atom": 0.25, "mean_states_per_eV_per_atom_in_ranges_from_the_fermi_level": {"−1.5 to 0 eV": 0.28, "−0.3 to 0 eV": 0.23, "0 to 0.3 eV": 0.23, "0 to 1.5 eV": 0.2}, "shares_at_the_fermi_level_percent": {"Al 3p": 65, "C 2p": 13, "the rest": 22}, "states_at_the_fermi_level_per_eV_per_atom_of_its_element": {"Al 3p": 0.22, "C 2p": 0.13}}, "structure": {"cell": {"a": 3.049, "c": 19.886}, "sites": [["Al", "3a", 0, 0, 0], ["Al", "6c", 0, 0, 0.219], ["C", "3b", 0, 0, 0.5]], "relaxed_in": "r²SCAN", "starting_structure": "a calculated one from the Alexandria database"}, "ground_state": {"method": "r²SCAN", "program": "our DFT code", "energy_above_hull_meV_per_atom": 119, "magnetic_order": "none"}, "notes_on_the_results": {"notes": ["Part of Al 3p lies far down, among the s bands, which pull its lower mark down to −12.0 eV, and can pull its centre too, which comes out at −5.00 eV, so neither is given as a value.", "Within 1.5 eV of the Fermi level the density of states, per eV and atom and averaged over about 0.1 eV, is highest (0.38) at the lower end of that range. Within 1.5 eV of the Fermi level it is lowest (0.17) at −0.50 eV."]}, "run_times": {"this_property": ["Our DFT code, r²SCAN single point with density of states (4 atoms, 13×13×13 k-mesh, 25×25×25 k-mesh for the density of states): 7 s on 16 vCPUs (AMD EPYC)."]}}